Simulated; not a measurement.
{"formula": "Ag3MnF7", "space_group": "Cm", "property": "refractive index and optical absorption", "method": {"name": "r²SCAN+U by independent particles, moved to HSE06's gap, without excitons, local fields, phonons or spin–orbit coupling", "program": "dft", "known_error": "We have no test on magnets, and in our tests on 54 other crystals with direct gaps over 1.2 eV, it missed the refractive index measured below the gap by 3% on average."}, "notes": ["HSE06 can hold up moments and open a false gap in a compound that is really a metal, as many with one d electron or a mixed valence are.", "The onsets share the error of HSE06's gap. In our tests on 44 magnetic insulators of 3d metals, HSE06 missed the measured gap, mostly an edge of absorption, by 0.7 eV on average, and was usually too wide.", "The remaining notes are on the crystal's structure and ground state.", "In our tests on five chlorides and bromides, the gap in r²SCAN with a U was up to 1.5 eV too narrow. We have tested no fluoride, whose gap may be several eV too narrow.", "r²SCAN+U can choose the wrong magnetic order, or give one to a crystal that really has none."], "caution": "Some of these results are doubtful; see the notes after them.", "values": {"refractive_index_at_long_wavelengths": 2.38, "electronic_permittivity": 6.01, "refractive_index_at_589_nm": 1.28, "refractive_index_at_589_nm_by_polarisation": {"along b": 0.35, "nearly perpendicular to the bc plane": 1.54, "at 5° from c": 1.94}, "birefringence_at_long_wavelengths": 1.329, "birefringence_at_589_nm": 1.595, "abbe_number": null, "onset_of_direct_absorption_at_1_per_μm_eV": 1.05, "onset_above_band_gap_eV": 0.04, "onset_of_direct_absorption_at_10_per_μm_eV": 1.09, "direct_absorption_at_589_nm_per_μm": 16, "efficiency_of_an_ideal_solar_cell_0.5_μm_thick_by_direct_absorption_percent": 30.2}, "structure": {"cell": {"a": 8.145, "b": 7.432, "c": 6.076, "beta": 124.07}, "sites": [["Ag", "2a", 0, 0, 0], ["Ag", "4b", 0.0146, 0.2606, 0.5366], ["Mn", "2a", 0.5088, 0, 0.0379], ["F", "2a", 0.3348, 0, 0.1922], ["F", "2a", 0.6451, 0, 0.8061], ["F", "2a", 0.9819, 0, 0.3815], ["F", "4b", 0.1594, 0.3186, 0.2767], ["F", "4b", 0.3575, 0.1841, 0.7971]], "relaxed_in": "r²SCAN+U (U = 1.7 eV on Mn)", "starting_structure": "a calculated one from the Alexandria database"}, "ground_state": {"method": "r²SCAN+U", "program": "dft", "energy_above_hull_meV_per_atom": 55, "magnetic_order": "antiferromagnetic"}, "notes_on_the_results": {"notes": ["Every transition is moved up by 0.84 eV, which makes the least direct gap 1.05 eV, as in HSE06. The band gap in HSE06 is 1.01 eV, and without phonons nothing is absorbed between the two.", "The transition across r²SCAN+U's least direct gap is weak: its Kane energy 2|p|²/m is 0.02 eV, as a mean over polarisations. No transition at that point up to 3.0 eV higher has a mean Kane energy of 1 eV. But absorption is strong just above that gap, so the transition across the least direct gap doesn't describe the edge.", "The polarisations' onsets lie close together: their spread, from where one reaches 1 per μm to where all do, is 0.02 eV.", "Up to 8 eV, the mean ε₂, smoothed, has peaks of 10 at 1.2 eV, 0.75 at 2.7 eV, 0.93 at 4.0 eV and 1.6 at 6.5 eV.", "Light of 589 nm lies above the direct gap, so the index there is the real part of a complex one, which we haven't tested and which can change fast with the wavelength. The mean index doesn't rise from 656 nm to 486, where it is 1.82 and 1.50, so it has no Abbe number.", "The mean indices, the absorption, its onsets and the efficiency are from n and k averaged over the three principal polarisations, whose permittivities are the eigenvalues of the complex tensor. The electronic permittivity is the mean of those eigenvalues in the static limit, and so needn't be the mean index squared. At 589 nm the three polarisations have indices of 0.35, 1.54 and 1.94, and coefficients 4πk/λ of 45, 1.2 and 2.7 per μm. Where the polarisations differ much, a real film or powder can be far from their mean, depending on its grains' size and orientation. For the first polarisation, ε₁ is negative, and a flat face would reflect 78% of the light, so the coefficient says how fast light dies away inside the crystal, and not how much of a beam is absorbed. Strong transitions at lower photon energies push at least one polarisation's ε₁ near or below zero there. Local fields and those transitions' lifetimes would move and weaken that resonance, so the values at this wavelength are only rough.", "Sunlight (AM1.5G) offers 47.6 mA/cm² above the band gap of 1.01 eV, of which a film 500 nm thick on a mirror, with no reflection at its front, absorbs 45.5. With only the radiative loss of a perfect absorber with that gap, a film's efficiency would be 30.2%. That is as uncertain as the absorption near the edge.", "The shift exceeds the gap that it corrects, so the strength of the absorption near the edge is uncertain. Where that absorption is strong, the index is uncertain too, even at long wavelengths. In a magnet one shift for all transitions is crude, and those within an ion's own shell, which colour many such crystals, are missing.", "The remaining notes are on the crystal's structure and ground state.", "Another structure of this formula, one from Alexandria in space group Cm too but with its atoms arranged differently, lies 32 meV per atom below the crystal."]}, "run_times": {"this_property": ["HSE06 single point with band energies (22 atoms, 24 k-points, bands at 5 k-points, spin-polarised): 3.0 min on 16 vCPUs (AMD EPYC).", "r²SCAN+U single point with independent-particle optics, 2 runs (22 atoms, 126 k-points, spin-polarised): 86 s (1 k-point for the optics, 36 empty bands) and 26 min (76 empty bands) on 16 vCPUs (AMD EPYC).", "Together these used 8.2 vCPU-hours."]}}